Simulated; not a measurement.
{"material": "Im-3m Cr(100) on Pnma YF₃(010)", "family": "metals on semiconductors and insulators", "design": {"substrate": "YF3", "film": "Cr", "fit": 1}, "method": "One abrupt interface between two stoichiometric slabs in vacuum, at 0 K, with the film strained to the substrate. Indices are on the axes of each space group's standard setting. Each crystal was relaxed beforehand in r²SCAN+rVV10 in VASP. The learned potential PET-MAD ranked its faces and endings, and with D3 chose the arrangement, and but for magnetic metals and some other magnets set the film's thinning and inner displacements and each slab's far face, which DFT holds as they are. r²SCAN+rVV10 in our DFT code (PAW, 480 eV, dipole correction) relaxed up to 6 Å on each side of the interface, and the same atoms of each slab alone, for up to three pairs of endings. The values are those of the pair with the highest work of separation less the cost of its two cuts, which is the potential's less what the bare slabs gain in DFT. Band edges are those of the unstrained bulk crystals in HSE06, plus any spin–orbit shift from r²SCAN in VASP, lined up by the atoms' potentials in each slab's middle, and followed to the interface along any field there.", "check_against_measurements": {"summary": "The barriers were compared with published measurements on 249 pairs, whatever face was measured and with a pair's two barriers related by its measured gap, and were 0.45 eV off for electrons and 0.53 for holes (root mean square), with the largest misses on wide gaps. Their differences between two substrates under one metal beat predicting none, though for electrons only narrowly without the gaps of over 5 eV, but those between two metals on one substrate didn't: they were 0.44 eV off against 0.38, though 70% of those measured at 0.2 eV or more had the right sign. The works were compared with those of 62 pairs, mostly from liquid drops on ceramics or glass and then raised by 28% (the median by which the solid metals' calculated surface energies exceed their liquids' measured surface tensions), and were 0.76 J/m² too high on average, most of all on nitrides, SiC and diamond, and their differences were worse than predicting none (1.04 against 0.54 J/m²). The dipole is unchecked. Where two metals' barriers were calculated to differ by 0.65 eV or more, the measured difference was typically a third of that, so a ranking of metals is the calculation's, and may not hold in real contacts. The 25 electron barriers that were calculated at 0.6 eV or less, with 1.5 eV or more for holes, were 0.5 eV too low on average. About a fifth of the library was added after this comparison: most of its magnets, ordered alloys and semimetals, every crystal of over 24 atoms, and those with Pr, Nd or a noble gas. Eleven electron barriers with those metals, seven of them Cr's, were then 0.77 eV off, or 0.43 without Cr on BN, which was 2.2 eV too low. Three more were stopped unfinished.", "properties": {"electron barrier": {"bar": "missed, with an error in a change of substrate of 0.63 eV, against a bar of 0.40 and 1.31 for predicting no change", "least_change_taken_as_resolved": "0.65 eV"}, "hole barrier": {"bar": "missed, with an error in a change of substrate of 0.80 eV, against a bar of 0.40 and 1.71 for predicting no change", "least_change_taken_as_resolved": "0.8 eV"}}, "failed": {"a barrier's change between two metals on one substrate": "an error of 0.44 eV, against a bar of 0.40 and 0.38 for predicting no change", "work of separation": "an error in a change of 1.04 J/m², against a bar of 0.45 and 0.54 for predicting no change"}}, "known_limit": "Against measurements of liquid metals on crystals with a gap, this method's works of separation did worse than predicting no change. They are those of ideal, clean faces, and can be many times the measured ones, above all on diamond, SiC and nitrides.", "warnings": ["r²SCAN makes chromium's moments several times too large, and its real order is a spin-density wave, so these values needn't be real chromium's.", "Chromium's calculated lattice constant is 2.3% over the measured one, so the strains aren't real chromium's.", "Nothing tests how far the two crystals would react in time, or whether this interface could be grown. Other faces, endings or oxygen contents can give very different values."], "substrate": {"formula": "YF3", "space_group": "Pnma", "lattice_lengths_A": [6.37, 6.835, 4.34], "face": "(010)", "cells_in_the_ending": 1, "outer_planes_before_relaxing": "F₂, Y₂F₂ at 1.3 Å, F₂ at 2.6 Å", "on_the_relaxed_bare_face": "each element's outermost atom lies at a depth of 0.0 Å for F and 1.3 Å for Y", "hse06_gap_eV": 10.31, "r2scan_rvv10_gap_without_spin_orbit_coupling_eV": 8.72, "spin_orbit_coupling_included": true, "bare_ionisation_energy_eV": 10.79, "bare_electron_affinity_eV": 0.48}, "film": {"formula": "Cr", "space_group": "Im-3m", "lattice_lengths_A": [2.951, 2.951, 2.951], "face": "(100)", "cells_in_the_ending": 1, "outer_planes_before_relaxing": "Cr, Cr at 1.5 Å, Cr at 3.0 Å", "space_group_note": "The group is that without the spins. The cell was relaxed in a magnetic order of lower symmetry.", "note": "The lattice lengths are the unstrained crystal's, and the bare levels the strained film's.", "bare_work_function_eV": 3.85}, "fit": "6 cells of Cr(100) on 2 of YF₃(010), with [011] along [001], in 55.3 Å² and 144 atoms; the film is strained by +4.0% and +1.8% in the plane and −3.2% along its normal", "values": {"electron_barrier_eV": 2.73, "hole_barrier_eV": 7.59, "work_of_separation_J_per_m2": 0.65, "shortest_distance_across_A": 2.1, "interface_dipole_eV": 0.65}, "standard_errors": {}, "definitions": {"electron_barrier_eV": "The substrate's conduction edge less the Fermi level.", "hole_barrier_eV": "The Fermi level less the substrate's valence edge.", "work_of_separation_J_per_m2": "The energy to part the interface into two relaxed slabs, with the film still strained.", "shortest_distance_across_A": "The shortest distance between an atom of the substrate and one of the film.", "interface_dipole_eV": "How far joining raises the film's levels against the substrate's, from where a common vacuum level puts them."}, "search": ["the learned potential PET-MAD, with D3's dispersion, relaxed 32 placings, and has a work of separation of 0.92 J/m² for this one", "YF₃ ends, before relaxing and in one cell of its face, in F₂, Y₂F₂ at 1.3 Å, F₂ at 2.6 Å", "Cr ends, before relaxing and in one cell of its face, in Cr, Cr at 1.5 Å, Cr at 3.0 Å", "the potential has no spin, and was given V in place of Cr", "in the search, magnetic Cr kept its bulk's structure throughout"], "other_endings": [], "bonding": "shortest distance across 2.10 Å (Cr–F, the film's atom first); contacts within 1.17 times their covalent radii and 0.7 Å of both atoms' shortest: Cr–F 7.2 per nm² at 2.10–2.13 Å, Cr–Y 1.8 per nm² at 3.39 Å", "magnetism": ["bulk Cr is antiferromagnetic, with 2.7 µB on Cr, which came lowest from 3 collinear starts in VASP's r²SCAN before it was relaxed, by 293 meV for each magnetic atom; longer and non-collinear orders weren't tried, and the real crystal's may differ", "in our DFT code's spheres, which differ from VASP's, its magnetic atoms nearest the interface have 2.8 to 3.3 µB on Cr, against 3.4 µB on Cr at the bare face; inside the slab they have 2.6 to 2.7 µB on Cr", "Cr's cells are counted as magnetic ones, and its slab's moments needn't cancel", "with spins started as in the bulk, the joined cell has 0.0 µB, and its parts 0.0"], "moments_of_the_structures_atoms_bohr_magnetons": [-0.0, -0.0, 0.0, -0.0, 0.0, 0.0, 0.0, 0.0, 0.0, 0.0, -0.0, -0.0, 0.0, -0.0, 0.0, 0.0, 0.0, 0.0, 0.0, -0.0, 0.0, 0.0, 0.0, 0.0, 0.0, 0.0, 0.0, 0.0, 0.0, 0.0, 0.0, 0.0, 0.0, 0.0, 0.0, 0.0, 0.0, 0.0, 0.0, 0.0, 0.0, 0.0, 0.0, 0.02, 0.01, 0.01, 0.02, 0.03, 0.0, 0.0, -0.0, -0.0, 0.0, 0.0, 0.0, 0.0, 0.0, 0.0, -0.0, -0.0, 0.0, 0.0, -0.0, 0.0, 0.0, 0.0, -0.0, -0.0, 0.0, 0.0, 0.0, 0.0, 0.0, 0.0, 0.0, 0.0, 0.0, 0.0, 0.0, 0.0, 0.0, 0.0, 0.0, 0.0, 0.0, 0.0, 0.0, 0.0, 0.0, 0.0, 0.06, 0.01, 0.0, 0.0, 0.03, 0.02, -3.34, 2.74, -2.57, 2.66, -2.69, 2.69, -2.75, 2.84, -3.34, 2.73, -2.56, 2.67, -2.7, 2.72, -2.77, 2.91, -3.34, 2.74, -2.57, 2.66, -2.73, 2.72, -2.86, 2.92, -3.35, 2.74, -2.57, 2.64, -2.68, 2.62, -2.69, 2.85, -3.35, 2.73, -2.57, 2.66, -2.7, 2.7, -2.7, 3.31, -3.34, 2.73, -2.57, 2.65, -2.68, 2.69, -2.66, 3.29], "structure": {"cell_A": [[4.34, 0.0, 0.0], [0.0, 12.739, 0.0], [0.0, 0.0, 44.8]], "symbols": "F F Y Y F F F F F F Y Y F F F F F F Y Y F F F F F F Y Y F F F F F F Y Y F F F F F F Y Y F F F F F F Y Y F F F F F F Y Y F F F F F F Y Y F F F F F F Y Y F F F F F F Y Y F F F F F F Y Y F F F F Cr Cr Cr Cr Cr Cr Cr Cr Cr Cr Cr Cr Cr Cr Cr Cr Cr Cr Cr Cr Cr Cr Cr Cr Cr Cr Cr Cr Cr Cr Cr Cr Cr Cr Cr Cr Cr Cr Cr Cr Cr Cr Cr Cr Cr Cr Cr Cr", "substrate_atoms": 96, "positions_from_the_learned_potential_A": [[2.77, 4.19, 6.58], [3.74, 1.01, 6.58], [4.0, 5.56, 7.84], [2.51, 2.38, 7.85], [0.45, 3.32, 7.8], [1.73, 0.13, 7.8], [3.79, 1.05, 9.16], [2.72, 4.24, 9.16], [0.52, 5.33, 10.0], [1.65, 2.14, 10.0], [0.27, 0.84, 11.29], [1.89, 4.02, 11.29], [3.97, 3.05, 11.3], [2.54, 6.23, 11.3], [1.66, 2.13, 12.58], [0.51, 5.31, 12.58], [2.68, 4.24, 13.44], [3.83, 1.06, 13.44], [4.07, 5.54, 14.72], [2.44, 2.35, 14.72], [0.37, 3.32, 14.72], [1.8, 0.13, 14.72], [3.83, 1.06, 15.99], [2.68, 4.24, 15.99], [0.51, 5.31, 16.86], [1.66, 2.13, 16.86], [0.27, 0.83, 18.13], [1.9, 4.02, 18.13], [3.97, 3.05, 18.13], [2.54, 6.24, 18.13], [1.66, 2.13, 19.41], [0.51, 5.31, 19.41], [2.68, 4.24, 20.27], [3.83, 1.06, 20.27], [4.09, 5.51, 21.52], [2.42, 2.34, 21.53], [0.38, 3.31, 21.58], [1.79, 0.14, 21.59], [3.79, 1.08, 22.89], [2.74, 4.19, 22.91], [0.57, 5.27, 23.77], [1.59, 2.15, 23.79], [0.17, 0.82, 25.01], [1.93, 3.99, 25.03], [4.0, 3.11, 25.3], [2.68, 6.29, 25.01], [1.69, 1.93, 26.29], [0.79, 5.47, 26.32], [2.77, 10.56, 6.58], [3.74, 7.38, 6.58], [4.0, 11.93, 7.84], [2.51, 8.74, 7.85], [0.45, 9.69, 7.8], [1.73, 6.5, 7.8], [3.79, 7.42, 9.16], [2.72, 10.61, 9.16], [0.52, 11.7, 10.0], [1.65, 8.51, 10.0], [0.27, 7.21, 11.29], [1.89, 10.39, 11.29], [3.97, 9.42, 11.3], [2.54, 12.6, 11.3], [1.66, 8.5, 12.58], [0.51, 11.68, 12.58], [2.68, 10.61, 13.44], [3.83, 7.43, 13.44], [4.07, 11.91, 14.72], [2.44, 8.72, 14.72], [0.37, 9.69, 14.72], [1.8, 6.5, 14.72], [3.83, 7.43, 15.99], [2.68, 10.61, 15.99], [0.51, 11.68, 16.86], [1.66, 8.5, 16.86], [0.27, 7.2, 18.13], [1.9, 10.39, 18.13], [3.97, 9.42, 18.13], [2.54, 12.61, 18.13], [1.66, 8.5, 19.41], [0.51, 11.68, 19.41], [2.68, 10.61, 20.27], [3.83, 7.43, 20.27], [4.07, 11.9, 21.51], [2.45, 8.71, 21.5], [0.36, 9.68, 21.59], [1.82, 6.48, 21.61], [3.88, 7.39, 22.82], [2.64, 10.64, 22.81], [0.44, 11.7, 23.72], [1.72, 8.51, 23.69], [0.4, 7.21, 24.88], [1.88, 10.43, 24.89], [3.93, 9.38, 24.94], [2.43, 12.6, 25.03], [1.57, 8.74, 26.31], [0.28, 11.62, 26.23], [3.87, 9.63, 38.22], [1.7, 9.63, 36.79], [3.87, 9.63, 35.37], [1.7, 9.63, 33.94], [3.87, 9.63, 32.51], [1.7, 9.63, 31.08], [3.87, 9.63, 29.65], [1.7, 9.63, 28.22], [3.87, 1.14, 38.22], [1.7, 1.14, 36.79], [3.87, 1.14, 35.37], [1.7, 1.14, 33.94], [3.87, 1.14, 32.51], [1.7, 1.14, 31.08], [3.87, 1.14, 29.65], [1.7, 1.14, 28.22], [1.7, 11.75, 38.22], [3.87, 11.75, 36.79], [1.7, 11.75, 35.37], [3.87, 11.75, 33.94], [1.7, 11.75, 32.51], [3.87, 11.75, 31.08], [1.7, 11.75, 29.65], [3.87, 11.75, 28.22], [3.87, 5.38, 38.22], [1.7, 5.38, 36.79], [3.87, 5.38, 35.37], [1.7, 5.38, 33.94], [3.87, 5.38, 32.51], [1.7, 5.38, 31.08], [3.87, 5.38, 29.65], [1.7, 5.38, 28.22], [1.7, 3.26, 38.22], [3.87, 3.26, 36.79], [1.7, 3.26, 35.37], [3.87, 3.26, 33.94], [1.7, 3.26, 32.51], [3.87, 3.26, 31.08], [1.7, 3.26, 29.65], [3.87, 3.26, 28.22], [1.7, 7.51, 38.22], [3.87, 7.51, 36.79], [1.7, 7.51, 35.37], [3.87, 7.51, 33.94], [1.7, 7.51, 32.51], [3.87, 7.51, 31.08], [1.7, 7.51, 29.65], [3.87, 7.51, 28.22]], "relaxed_positions_A": [[2.77, 4.19, 6.58], [3.74, 1.01, 6.58], [4.0, 5.56, 7.84], [2.51, 2.38, 7.85], [0.45, 3.32, 7.8], [1.73, 0.13, 7.8], [3.79, 1.05, 9.16], [2.72, 4.24, 9.16], [0.52, 5.33, 10.0], [1.65, 2.14, 10.0], [0.27, 0.84, 11.29], [1.89, 4.02, 11.29], [3.97, 3.05, 11.3], [2.54, 6.23, 11.3], [1.66, 2.13, 12.58], [0.51, 5.31, 12.58], [2.68, 4.24, 13.44], [3.83, 1.06, 13.44], [4.07, 5.54, 14.72], [2.44, 2.35, 14.72], [0.37, 3.32, 14.72], [1.8, 0.13, 14.72], [3.83, 1.06, 15.99], [2.68, 4.24, 15.99], [0.51, 5.31, 16.86], [1.66, 2.13, 16.86], [0.27, 0.83, 18.13], [1.9, 4.02, 18.13], [3.97, 3.05, 18.13], [2.54, 6.24, 18.13], [1.66, 2.13, 19.41], [0.51, 5.31, 19.41], [2.68, 4.24, 20.27], [3.83, 1.06, 20.27], [4.08, 5.54, 21.58], [2.43, 2.36, 21.55], [0.38, 3.33, 21.54], [1.78, 0.15, 21.53], [3.78, 1.08, 22.84], [2.72, 4.22, 22.86], [0.56, 5.3, 23.73], [1.62, 2.13, 23.69], [0.2, 0.82, 24.96], [1.93, 3.98, 25.0], [3.98, 3.06, 25.08], [2.65, 6.23, 24.98], [1.68, 1.95, 26.2], [0.77, 5.32, 26.3], [2.77, 10.56, 6.58], [3.74, 7.38, 6.58], [4.0, 11.93, 7.84], [2.51, 8.74, 7.85], [0.45, 9.69, 7.8], [1.73, 6.5, 7.8], [3.79, 7.42, 9.16], [2.72, 10.61, 9.16], [0.52, 11.7, 10.0], [1.65, 8.51, 10.0], [0.27, 7.21, 11.29], [1.89, 10.39, 11.29], [3.97, 9.42, 11.3], [2.54, 12.6, 11.3], [1.66, 8.5, 12.58], [0.51, 11.68, 12.58], [2.68, 10.61, 13.44], [3.83, 7.43, 13.44], [4.07, 11.91, 14.72], [2.44, 8.72, 14.72], [0.37, 9.69, 14.72], [1.8, 6.5, 14.72], [3.83, 7.43, 15.99], [2.68, 10.61, 15.99], [0.51, 11.68, 16.86], [1.66, 8.5, 16.86], [0.27, 7.2, 18.13], [1.9, 10.39, 18.13], [3.97, 9.42, 18.13], [2.54, 12.61, 18.13], [1.66, 8.5, 19.41], [0.51, 11.68, 19.41], [2.68, 10.61, 20.27], [3.83, 7.43, 20.27], [4.05, 11.91, 21.53], [2.46, 8.71, 21.56], [0.37, 9.69, 21.55], [1.81, 6.49, 21.57], [3.85, 7.41, 22.85], [2.64, 10.64, 22.79], [0.47, 11.71, 23.64], [1.67, 8.5, 23.69], [0.34, 7.21, 25.04], [1.86, 10.42, 24.9], [3.93, 9.42, 24.89], [2.46, 12.6, 24.95], [1.64, 8.75, 26.26], [0.28, 11.65, 26.13], [3.86, 9.59, 38.42], [1.69, 9.59, 36.99], [3.86, 9.59, 35.56], [1.69, 9.59, 34.13], [3.86, 9.6, 32.64], [1.7, 9.59, 31.16], [3.87, 9.57, 29.67], [1.7, 9.43, 28.25], [3.86, 1.09, 38.42], [1.69, 1.09, 36.99], [3.86, 1.09, 35.56], [1.69, 1.09, 34.13], [3.87, 1.09, 32.62], [1.7, 1.09, 31.14], [3.89, 1.09, 29.62], [1.73, 1.22, 28.2], [1.69, 11.71, 38.42], [3.86, 11.71, 36.99], [1.69, 11.71, 35.56], [3.86, 11.71, 34.13], [1.7, 11.71, 32.62], [3.88, 11.71, 31.13], [1.74, 11.7, 29.61], [3.97, 11.68, 28.15], [3.86, 5.34, 38.42], [1.69, 5.34, 36.99], [3.86, 5.34, 35.56], [1.69, 5.34, 34.13], [3.85, 5.34, 32.66], [1.67, 5.34, 31.2], [3.81, 5.35, 29.74], [1.58, 5.36, 28.26], [1.69, 3.22, 38.42], [3.86, 3.22, 36.99], [1.69, 3.22, 35.56], [3.86, 3.22, 34.13], [1.69, 3.21, 32.65], [3.86, 3.21, 31.19], [1.68, 3.25, 29.7], [3.82, 3.28, 28.3], [1.69, 7.46, 38.42], [3.86, 7.46, 36.99], [1.69, 7.46, 35.56], [3.86, 7.46, 34.13], [1.69, 7.47, 32.66], [3.85, 7.47, 31.22], [1.67, 7.43, 29.74], [3.83, 7.42, 28.32]], "largest_force_eV_per_A": 0.078}, "run_times": ["structure search with the learned potential PET-MAD and D3 (144 atoms): 254 s on 16 vCPUs (AMD EPYC).", "r²SCAN+rVV10 potentials and edges of a bulk crystal in our DFT code (16 atoms): 5 s on 16 vCPUs (AMD EPYC).", "HSE06 band edges of a bulk crystal in our DFT code (16 atoms): 9 s on 16 vCPUs (Intel Xeon).", "r²SCAN+rVV10 relaxation of a slab in our DFT code, 3 runs (48 to 144 atoms): 83 to 1,714 s each on 16 vCPUs (AMD EPYC, Intel Xeon).", "r²SCAN+rVV10 single point of a slab in our DFT code (144 atoms): 254 s on 60 vCPUs (AMD EPYC).", "r²SCAN+rVV10 single point of a slab in our DFT code, 2 runs (48 to 96 atoms): 18 to 57 s each on 16 vCPUs (AMD EPYC)."]}